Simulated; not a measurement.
{"formula": "RbAuSe", "space_group": "Cmcm", "property": "band gap under pressure", "method": {"name": "r²SCAN+rVV10, from cells of slightly less and more volume with the shape and atoms relaxed, at 0 K", "program": "dft", "known_error": "In our tests of r²SCAN on nine mostly stiff crystals without moments, the gap's dE/d ln V was on average 1.0 eV from the measured one and its dE/dP 7 meV per GPa, though a soft crystal's error per GPa can be many times that."}, "notes": ["The slopes leave out spin–orbit coupling, which can change them.", "The remaining notes are on the crystal's structure and ground state.", "The gap in r²SCAN+rVV10 is typically 20 to 30% too narrow, by our tests.", "With spin–orbit coupling a gap in r²SCAN+rVV10 is usually too narrow, so it needn't be nearer the real one than the gap without."], "caution": "Some of these results are doubtful; see the notes after them.", "structure": {"cell": {"a": 6.719, "b": 8.348, "c": 6.688}, "sites": [["Rb", "4c", 0, 0.3686, 0.25], ["Au", "4a", 0, 0, 0], ["Se", "4c", 0, 0.788, 0.25]], "relaxed_in": "r²SCAN+rVV10", "starting_structure": "a measured one from the Crystallography Open Database"}, "values": {"gap_slope_with_pressure_meV_per_GPa": 1.9, "gap_slope_with_log_volume_eV": -0.04, "least_direct_gap_slope_with_log_volume_eV": -0.99, "hydrostatic_bulk_modulus_GPa": 18.0}, "ground_state": {"method": "r²SCAN+rVV10", "program": "dft", "energy_above_hull_meV_per_atom": 0, "band_gap_eV": 2.1, "band_gap_with_spin_orbit_eV": 2.0, "magnetic_order": "none"}, "notes_on_the_results": {"notes": ["With 2% less and more volume (steps of 0.02 in ln V), and the shape and atoms relaxed, the pressure changes by +0.38 and −0.34 GPa, which is a bulk modulus of 18.0 GPa. Each 1% of volume changes a by 0.37%, b by 0.12% and c by 0.50%.", "The r²SCAN+rVV10 gap changes by 0 meV when squeezed and by −2 meV when stretched, so dE/d ln V is −0.04 eV and dE/dP is 1.9 meV per GPa. The two sides differ, so that slope is rough.", "The least direct gap changes by +19 meV when squeezed and by −21 meV when stretched, so its dE/d ln V is −0.99 eV and its dE/dP is 54.7 meV per GPa.", "A slope of under 1 eV in the volume is within the method's error, so even its sign is unsure."]}, "run_times": {"this_property": ["r²SCAN+rVV10 relaxation in a fixed cell, 6 runs (6 atoms, 192 k-points): from 7 s (1 step) to 14 s (3 steps) on 16 vCPUs (AMD EPYC), summing to 62 s.", "r²SCAN+rVV10 single point with band energies, 3 runs (6 atoms, 60 k-points): from 9 s (bands at 43 k-points) to 10 s (bands at 44 k-points) on 4 vCPUs (AMD EPYC), summing to 29 s.", "Together these used 18 vCPU-minutes."]}}